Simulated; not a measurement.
{"formula": "Cs3Y(PO4)2", "space_group": "P2_1", "property": "point defect", "of": {"defect": "Cl on O's site", "site": ["O", "2a", 0.434, 0.3152, 0.9904]}, "method": {"name": "HSE06 supercell at one k-point, with the atoms held where r²SCAN left them after a search in PBEsol, and corrected for its size", "program": "VASP 6.6.1, with our DFT code for the band gap and the permittivities, and pydefect 0.10.1 for the correction"}, "notes": ["Charges from +1 to −1 were calculated, in a supercell of 56 atoms whose images lie 10.3 Å apart. There, at one mean-value k-point, away from Γ, VASP relaxed 13 defect structures with PBEsol, and then, with r²SCAN, the best at each charge that the defect held. A relaxation stops, often at its first step in the second functional, once it is predicted to gain under 4 meV more in the first or 8 meV in the second, and that gain is counted. One that runs out of steps may have up to 50 meV left. The size correction (after Kumagai and Oba) uses a static permittivity of 7.4 to 8.8 by axis. Of three sites it is on the one that is lowest at a charge of +1, by 0.34 and 0.76 eV in PBEsol. Its other charges were started only there, and on another site its levels may differ. Of the 16 sites that O has, only three were calculated.", "The remaining notes are on the crystal's structure and ground state.", "The gap in r²SCAN is typically 20 to 30% too narrow, by our tests."], "caution": "Some of these results are doubtful; see the notes after them.", "structure": {"cell": {"a": 10.253, "b": 10.378, "c": 10.591, "beta": 107.64}, "sites": [["Cs", "2a", 0.0099, 0, 0.2952], ["Cs", "2a", 0.0315, 0.35, 0.1659], ["Cs", "2a", 0.2728, 0.0624, 0.0662], ["Cs", "2a", 0.2811, 0.4776, 0.5184], ["Cs", "2a", 0.332, 0.5965, 0.9572], ["Cs", "2a", 0.4768, 0.8974, 0.7207], ["Y", "2a", 0.1587, 0.1453, 0.6628], ["Y", "2a", 0.3428, 0.79, 0.3361], ["P", "2a", 0.0978, 0.6704, 0.1491], ["P", "2a", 0.1334, 0.7984, 0.5762], ["P", "2a", 0.3627, 0.1351, 0.4261], ["P", "2a", 0.3991, 0.2735, 0.8464], ["O", "2a", 0.0119, 0.2486, 0.4992], ["O", "2a", 0.0228, 0.1529, 0.7928], ["O", "2a", 0.0565, 0.616, 0.0089], ["O", "2a", 0.1149, 0.9369, 0.6248], ["O", "2a", 0.1422, 0.8146, 0.1547], ["O", "2a", 0.201, 0.7119, 0.6939], ["O", "2a", 0.2185, 0.8039, 0.4783], ["O", "2a", 0.2282, 0.6024, 0.2411], ["O", "2a", 0.2672, 0.3391, 0.7559], ["O", "2a", 0.2795, 0.1238, 0.5238], ["O", "2a", 0.2908, 0.2207, 0.3088], ["O", "2a", 0.3634, 0.1266, 0.8314], ["O", "2a", 0.3854, 0.9982, 0.3764], ["O", "2a", 0.434, 0.3152, 0.9904], ["O", "2a", 0.4785, 0.8002, 0.2072], ["O", "2a", 0.4942, 0.6908, 0.4988]], "relaxed_in": "r²SCAN", "starting_structure": "a measured one from the Crystallography Open Database"}, "values": {"host_band_gap_eV": 6.26, "stable_charges": [1, -1], "transition_levels": [{"charges": "+1/-1", "above_valence_band_eV": 3.91, "below_conduction_band_eV": 2.35}]}, "ground_state": {"method": "r²SCAN", "program": "our DFT code", "energy_above_hull_meV_per_atom": 0, "magnetic_order": "none"}, "notes_on_the_results": {"notes": ["VASP then ran HSE06 on three of the defect's structures and on the perfect cell, with the atoms held. Those are the states that were stable in r²SCAN or might become so, and the hybrid hasn't tested any other charge. The valence-band top is the perfect cell's highest level, moved by r²SCAN's step from its k-point to the true top, and the gap of 6.3 eV is HSE06's by our DFT code.", "As the Fermi level rises through the gap, the defect's charge goes from +1 to −1. (+1/−1) lies 3.91 eV above the valence-band top and 2.35 eV below the conduction-band bottom. It takes more than one electron at once (negative U), and there the charge 0 lies 0.36 eV higher.", "Counting from the valence-band top, the study from r²SCAN's energies, in the same gap, has (+1/−1) at 3.85 eV.", "At a charge of +1, it has 1 P at 2.11 Å, where O had 1 P at 1.52 Å, and lies 0.3 Å off the site. At a charge of −1, it has 5 Cs at 3.04 to 3.47 Å, 1 P at 3.13 Å and 7 O at 3.19 to 3.67 Å, where O had 1 P at 1.52 Å, 2 O at 2.54 to 2.57 Å and 3 Cs at 3.04 to 3.33 Å, and lies 2.4 Å off the site.", "At a charge of −1 it has moved so far that it is really an interstitial beside a vacancy. Only the nearest neighbours are listed, so longer bonds may be left out.", "HSE06 often makes so wide a gap too narrow, by a few tenths of an eV or, in the widest, by over 2 eV, so levels may lie further from one edge or both than is given, and one just inside the true gap may be missed."], "on_the_method": {"known_error": "Twenty donors' levels were 0.13 eV from measured ones on average, but the eight deeper than 0.1 eV were 0.3 off and the worst 1.2."}}, "run_times": {"this_property": ["Our DFT code, r²SCAN single point (56 atoms, 12 k-points): 16 s on 16 vCPUs (AMD EPYC).", "Our DFT code, HSE06 single point with band energies (56 atoms, 6 k-points, bands at 1 k-point): 6.7 min on 32 vCPUs (Intel Xeon).", "Our DFT code, r²SCAN single point with band energies (56 atoms, 3×3×3 k-mesh, bands at 4 k-points): 20 s on 16 vCPUs (AMD EPYC).", "Our DFT code, r²SCAN DFPT Γ-point phonons, permittivity and Born charges with their ground state (56 atoms, 12 k-points, further k-points of its own for the field's response): 5.5 min on 16 vCPUs (AMD EPYC).", "pydefect, finite-size charge corrections, 14 runs: 2 to 4 s each on 4 vCPUs, summing to 35 s.", "Its runs, timed or not, include those on the perfect crystal, and the semilocal search for the defect's structures."]}}